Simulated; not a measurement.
{"formula": "C14H14Sn", "space_group": "P-1", "property": "band gap", "method": {"name": "HSE06, without phonons or spin–orbit coupling, but for the values that name the coupling", "program": "dft", "known_error": ""}, "notes": ["The change that spin–orbit coupling makes to the gap is from HSE06 made self-consistent with it.", "Coordinates of k are in the reciprocal axes of the conventional cell."], "structure": {"cell": {"a": 7.296, "b": 7.887, "c": 10.47, "alpha": 107.7, "beta": 109.09, "gamma": 90.03}, "sites": [["Sn", "2i", 0.1612, 0.1985, 0.0463], ["C", "2i", 0.0084, 0.315, 0.6344], ["C", "2i", 0.0444, 0.8834, 0.7512], ["C", "2i", 0.0654, 0.8249, 0.6151], ["C", "2i", 0.0796, 0.2833, 0.5102], ["C", "2i", 0.1098, 0.707, 0.0518], ["C", "2i", 0.1329, 0.1814, 0.2411], ["C", "2i", 0.2015, 0.0025, 0.8643], ["C", "2i", 0.1994, 0.7898, 0.4311], ["C", "2i", 0.2314, 0.8721, 0.5878], ["C", "2i", 0.2524, 0.3378, 0.5015], ["C", "2i", 0.2743, 0.2877, 0.366], ["C", "2i", 0.3657, 0.0451, 0.8357], ["C", "2i", 0.3847, 0.9807, 0.6994], ["C", "2i", 0.4139, 0.3906, 0.1216], ["H", "2i", -0.0048, 0.5418, 0.3158], ["H", "2i", 0.1059, 0.2659, 0.7165], ["H", "2i", 0.0889, 0.6266, 0.115], ["H", "2i", 0.166, 0.6274, 0.9705], ["H", "2i", 0.2153, 0.8228, 0.1218], ["H", "2i", 0.2091, 0.8933, 0.3831], ["H", "2i", 0.3108, 0.7015, 0.4138], ["H", "2i", 0.3693, 0.4202, 0.595], ["H", "2i", 0.3974, 0.5137, 0.1979], ["H", "2i", 0.4098, 0.3371, 0.3609], ["H", "2i", 0.4281, 0.4223, 0.0309], ["H", "2i", 0.4857, 0.1365, 0.9207], ["H", "2i", 0.455, 0.6656, 0.8291], ["H", "2i", 0.516, 0.0217, 0.6844]], "relaxed_in": "r²SCAN+rVV10", "starting_structure": "a measured one from the Crystallography Open Database"}, "values": {"band_gap_eV": 3.47, "gap_type": "indirect", "valence_top_at": "zone-boundary point k = (0, 0.5, −0.5)", "conduction_bottom_at": "zone-boundary point k = (0.5, 0, −0.5)", "least_direct_gap_eV": 3.59, "least_direct_gap_at": "zone-boundary point k = (0, 0.5, −0.5)", "band_gap_with_spin_orbit_eV": 3.47, "least_direct_gap_with_spin_orbit_eV": 3.59}, "ground_state": {"method": "r²SCAN+rVV10", "program": "dft", "energy_above_hull_meV_per_atom": 177, "band_gap_eV": 2.83, "band_gap_with_spin_orbit_eV": 2.83, "magnetic_order": "none"}, "notes_on_the_results": {"notes": ["The remaining notes are on the crystal's structure and ground state.", "Its volume ends 6% smaller than in the measured structure from which it began. The calculation leaves out thermal and zero-point expansion."]}, "run_times": {"this_property": ["HSE06 single point with band energies (58 atoms, 24 k-points, bands at 4 k-points): 54 s on 32 vCPUs (Intel Xeon).", "HSE06 single point with band energies (58 atoms, 12 k-points, bands at 2 k-points): 27 s on 16 vCPUs (Intel Xeon).", "HSE06+SOC single point with band energies (58 atoms, 12 k-points, bands at 2 k-points): 3.3 min on 32 vCPUs (Intel Xeon).", "Together these used 2.4 vCPU-hours."]}}